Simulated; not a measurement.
{"property": "binding of a point defect to a dislocation", "host": "Si", "host_structure": "diamond-cubic", "dislocation": "Lomer edge dislocation", "burgers_vector": "1/2⟨110⟩, 3.85 Å long", "line": "⟨110⟩", "glide_plane": "{001}", "form": "5/7 ring (rings as seen along the line)", "defect": "Be in place of Si", "series": ["Substitutes for Si, and its vacancy, at the Lomer edge dislocation in Si, by defect", "Be in place of Si at the dislocations of Si, by dislocation", "Substitutional Be at the Lomer edge dislocation in diamond-cubic elements, by host"], "definition": "The defect's energy in the perfect crystal less that at its best place found at the core, each over the same cell without it, so that a positive value means attraction. The defect is defined by the atoms added and removed, and may take any shape. The main value has the Fermi level at the middle of each method's own gap, and on each side the charge that HSE06 makes stable there, among those found. The cores' own bands keep their filling.", "cell": "A periodic cell of 560 atoms, 15.4 Å long along the line, has two straight dislocations of opposite sign. Each lies 19 Å from the nearest other, and the cell was strained to cancel its mean stress, except along the line. One dislocation takes the defect.", "method": "Plane-wave PAW DFT in our DFT code, at 0 K, with no vibrations or spin–orbit coupling. Every run has a cutoff of 330 eV (the middle of its fade, and below the program's default for many elements) and Gaussian smearing of 0.01 eV. r²SCAN relaxed the structures, at its own lattice. The values in HSE06 and a dielectric-dependent r²SCAN hybrid (8.5% exact exchange, which is 1/ε∞ in r²SCAN) are single points on those. Each supercell's energy follows our DFT code's search for lower electronic states, magnetic ones included. The reference is a perfect supercell of 576 atoms with the same length along the line. Forces are under 0.02 eV/Å, at the k-point (¼, ¼, ¼). Charged cells have Kumagai and Oba's correction, with r²SCAN's static permittivity (a mean of 11.7), and the two cells are aligned by the potential at the atoms farthest from the cores. A charge counts only where our own test finds its carriers bound to the defect, and not spread through the cell or along a core. A carrier that only a hybrid's own relaxation would trap is missed.", "search": "At the core the learned potential PET-MAD made 65 relaxations, from unlike sites and from random leaps. At each charge of the main search another learned potential relaxed 45 starts. DFT relaxed 13 structures: the lowest of those and some sites picked for their strain or bonding, and at other charges its own lowest and some with a bond opened. The perfect crystal was searched likewise, with 8 in DFT.", "known_errors": "This kind of calculation missed its small check against measurements. In Si, r²SCAN binds neutral O 44% and neutral B 90% more strongly than measured, and neutral Au 53% more weakly, though measurements average over sites. A weaker check of sites, mostly against images of nitride alloys, passed with 9 of 10: in eight cases in GaN, AlN and diamond (four from one experiment) r²SCAN puts the solute on the observed side of the core, as its size alone would, and in GaN it picks the dislocation that gathers more Al, but not the one that gathers more Mg. Binding energies in other hosts, and the charge levels, are unchecked. In 15 repeats, a cell with 1.8 times the atoms changed r²SCAN's binding by 0.025 eV (3%) on average, and by up to 0.08 eV (20%) for a charged dopant in GaAs. In 5, a longer line changed it by 0.016 eV (1%) on average. In 29 random cases, two searches from different seeds, one twice as wide and neither with exchanges of atoms, gave main values within 0.05 eV in 25. For a vacancy and an interstitial in SiC they differed by 0.6 and 0.7 eV (19 and 66%). In 6 cases the energy at some charge differed by over 0.1 eV, so the other charges and the levels are less sure. On 67 bindings in 14 semiconductors, r²SCAN in VASP differed by 0.024 eV (2%) on average, and at most by 0.18 eV (43%), for Cu in InP. That leaves out five in which VASP ended in another spin state, and those in which it gave no value. In 58 tests of r²SCAN, PBEsol and RPBE on small cells, these settings gave forces within 0.5% of those at 600 eV with the default cores.", "doubts": ["Some of these results are doubtful; see the notes after them."], "charge": {"at_the_core": -2, "in_the_perfect_crystal": -2}, "binding_energy_eV": {"r²SCAN": 0.62, "HSE06": 0.64, "dielectric-dependent r²SCAN hybrid": 0.65}, "agreement": "All find attraction. They span 0.03 eV, or 5% of their mean size.", "by_charge": {"+2": {"r²SCAN at the core": "leaves holes in a band", "r²SCAN in the perfect crystal": "leaves holes in a band"}, "+1": {"r²SCAN at the core": "not calculated", "r²SCAN in the perfect crystal": "4 Si at 2.21–2.27 Å, 1.0 μB"}, "0": {"r²SCAN at the core": "4 Si at 2.18–2.30 Å, 0.0 μB", "r²SCAN in the perfect crystal": "4 Si at 2.19–2.31 Å, 0.0 μB", "binding_eV": {"r²SCAN": 0.81, "HSE06": 1.17}}, "−1": {"r²SCAN at the core": "not calculated", "r²SCAN in the perfect crystal": "4 Si at 2.20–2.29 Å, 1.0 μB"}, "−2": {"r²SCAN at the core": "4 Si at 2.28–2.47 Å, 0.0 μB", "r²SCAN in the perfect crystal": "4 Si at 2.21 Å, 0.0 μB", "binding_eV": {"r²SCAN": 0.62, "HSE06": 0.64}}}, "charge_levels": {"about": "Transitions between the charges that count, in eV above the perfect crystal's valence edge, so with no shallow, hydrogen-like ones. HSE06 has only the charges that r²SCAN makes stable in or near its gap, at the core or in the crystal. The core's are given only within the window in which the clean core stays neutral, as judged by the clean array's bands and by opening a bond to trap two carriers.", "r²SCAN": {"crystal's_gap": 0.77, "in_the_perfect_crystal": {"0/−1": 0.1, "−1/−2": 0.29}, "window": [0.21, 0.54], "at_the_core": {"0/−2": 0.29}, "binding_eV_with_the_Fermi_level_at_the_window's_ends": [0.7, 0.62]}, "HSE06": {"crystal's_gap": 1.15, "in_the_perfect_crystal": {"0/−1": 0.12, "−1/−2": 0.4}, "window": [0.23, 0.93], "at_the_core": {"0/−2": 0.53}, "binding_eV_with_the_Fermi_level_at_the_window's_ends": [1.07, 0.64]}}, "by_place": {"about": "r²SCAN's binding at each unlike place that it relaxed, with the charge 0 there and in the perfect crystal. It leaves out 2 where the defect didn't hold that charge or the other dislocation changed, which may be lower. ", "columns": ["x from the core's middle (Å)", "y", "the clean site's volume (% over the crystal's)", "nearest atoms", "binding (eV)"], "rows": [[-1.8, 2.1, -7.1, "4 Si at 2.18–2.30 Å", 0.81], [3.4, 4.0, -7.1, "4 Si at 2.15–2.33 Å", 0.8], [0.0, 4.2, -10.9, "4 Si at 2.11–2.24 Å", 0.75], [-9.6, -7.5, -0.1, "4 Si at 2.20–2.24 Å", 0.37, "between the dislocations"]]}, "structures_in_r²SCAN": {"about": "Of the main states. Atoms are given in Å from the guest, with z along the line, and at the core y normal to {001}. The crystal's nearest neighbours are 2.36 Å apart. A Löwdin charge depends on its basis, and suits only a comparison of the two places.", "clean_core": {"period_ang": 3.85, "in_7.70_ang_of_line": {"rings_of_3_4_5_or_7_atoms": {"5": 4, "7": 4}, "atoms_without_their_four_usual_neighbours": {}}, "shortest_and_longest_bonds_ang": {"Si–Si": [2.27, 2.56]}, "least_and_greatest_bond_angle_deg": [96, 129]}, "at_the_core": {"ang_from_the_core's_middle": 3.1, "side": "away from the extra half-plane (stretched)", "clean_site's_Voronoi_volume_percent_over_the_crystal's": 20.7, "clean_site's_neighbours": {"Si": 4}, "electron's_potential_energy_at_the_clean_site_over_the_far_atoms'_eV": -0.7, "nearest_atoms": "4 Si at 2.28–2.47 Å", "ang_off_its_site": 0.01, "host_atoms_that_moved_over_0.3_bonds": 0, "Lowdin_charge_e": 1.33, "moment_added_to_the_cell_muB": 0.0, "charge_correction_eV": 0.24, "atoms": ["Be 0.00 0.00 0.00", "Si 0.00 -1.39 -1.81", "Si 0.00 -1.39 1.81", "Si 2.17 1.17 0.00", "Si -2.18 1.17 0.00", "Si 0.00 -0.03 -3.81", "Si 0.00 -0.03 3.81", "Si 1.92 -2.89 -1.93", "Si 1.92 -2.89 1.93", "Si -1.93 -2.89 1.93", "Si -1.93 -2.89 -1.93", "Si 4.13 -0.19 0.00", "Si 2.66 2.54 1.88", "Si 2.66 2.55 -1.88", "Si -2.67 2.54 -1.88", "Si -2.67 2.54 1.88", "Si -4.14 -0.19 0.00"]}, "in_the_perfect_crystal": {"nearest_atoms": "4 Si at 2.21 Å", "ang_off_its_site": 0.0, "host_atoms_that_moved_over_0.3_bonds": 0, "Lowdin_charge_e": 1.36, "moment_added_to_the_cell_muB": 0.0, "charge_correction_eV": 0.25, "atoms": ["Be 0.00 0.00 0.00", "Si 1.04 -0.74 1.80", "Si 1.04 -0.73 -1.80", "Si 0.00 2.21 0.00", "Si -2.08 -0.74 0.00", "Si 2.17 3.13 0.00", "Si -1.08 3.13 1.88", "Si -2.23 -3.09 0.00", "Si -3.31 -0.02 1.88", "Si 3.28 -0.02 1.93", "Si 3.28 -0.02 -1.93", "Si -3.31 -0.02 -1.88", "Si 1.11 -3.09 -1.93", "Si -1.08 3.13 -1.88", "Si 1.11 -3.09 1.93", "Si 0.03 -0.02 3.81", "Si 0.03 -0.02 -3.81"]}}, "notes_on_the_results": {"doubts": ["So whatever happens over about 5 Å from a core may owe more to the cell than to a lone dislocation."]}, "run_times": ["r²SCAN relaxation of the host alone in the dipole's cell, with a search for lower electronic states, in our DFT code (560 atoms): 302 s on 32 vCPUs (AMD EPYC).", "a search of a defect's sites and shapes, with the learned potential PET-MAD, 2 runs (560 to 576 atoms): 201 to 311 s each on 16 vCPUs (AMD EPYC).", "r²SCAN relaxation of the defect in the dipole's cell, with a search for lower electronic states, in our DFT code, 13 runs (560 atoms): 25 to 64 s each on one H100.", "relaxations with a learned potential, and not DFT, 8 runs (560 to 576 atoms): 3 to 12 s each on one shared H100.", "HSE06 single point of the defect in the dipole's cell, with a search for lower electronic states, in our DFT code, 3 runs (560 atoms): 44 to 45 s each on one H100.", "HSE06 single point of the host alone in the dipole's cell, with a search for lower electronic states, in our DFT code (560 atoms): 49 s on one H100.", "r²SCAN relaxation of carriers that the clean core traps, in the dipole's cell, with a search for lower electronic states, in our DFT code, 2 runs (560 atoms): 529 to 591 s each on 32 vCPUs (AMD EPYC).", "dielectric-dependent r²SCAN hybrid single point of the defect in the dipole's cell, with a search for lower electronic states, in our DFT code (560 atoms): 57 s on one H100.", "dielectric-dependent r²SCAN hybrid single point of the host alone in the dipole's cell, with a search for lower electronic states, in our DFT code (560 atoms): 56 s on one H200.", "r²SCAN relaxation of the host alone in the perfect supercell, with a search for lower electronic states, in our DFT code (576 atoms): 321 s on 32 vCPUs (AMD EPYC).", "r²SCAN relaxation of the defect in the perfect supercell, with a search for lower electronic states, in our DFT code, 8 runs (576 atoms): 27 to 53 s each on one H100.", "HSE06 single point of the defect in the perfect supercell, with a search for lower electronic states, in our DFT code, 4 runs (576 atoms): 49 to 87 s each on one H100.", "HSE06 single point of the host alone in the perfect supercell, with a search for lower electronic states, in our DFT code (576 atoms): 47 s on one H100.", "dielectric-dependent r²SCAN hybrid single point of the defect in the perfect supercell, with a search for lower electronic states, in our DFT code (576 atoms): 65 s on one H100.", "dielectric-dependent r²SCAN hybrid single point of the host alone in the perfect supercell, with a search for lower electronic states, in our DFT code (576 atoms): 56 s on one H200."]}